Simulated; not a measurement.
{"formula": "MgTi4GaC2", "space_group": "P-6m2", "property": "Bader charges", "method": {"name": "r²SCAN, with Bader's analysis of an all-electron density by linearised augmented plane waves (LAPW), on the structure that was relaxed by PAW", "program": "The DFT code, after a first analysis in the DFT code", "known_error": "LAPW is used since a first analysis by PAW showed a very flat density between the atoms. There a small change of the density can create, remove or multiply the electrons outside the atoms, and the DFT code warns that even a small error or strain can change an atom's charge by over 1 e. We give no figure for LAPW's own error, and these values are for one functional, one volume and one k-mesh, and for its default basis. A larger basis can still change or remove a faint maximum."}, "notes": ["Sites are numbered by element in the order of the structure's list, and are given only where an element's atoms differ by 0.05 e or more.", "A Bader charge is not an oxidation state: in a salt it's usually smaller, and in an alloy it also counts how the atoms share the space.", "Our own script averages the atoms' charges, and gives any maximum of the density on a bond between two like atoms of a non-metal or metalloid to those atoms.", "Electrons between the atoms, as in an electride, count as an atom's unless the density has a maximum there."], "structure": {"cell": {"a": 3.078, "c": 14.167}, "sites": [["Mg", "1a", 0, 0, 0], ["Ti", "2g", 0, 0, 0.3447], ["Ti", "2h", "1/3", "2/3", 0.1846], ["Ga", "1d", "1/3", "2/3", 0.5], ["C", "2i", "2/3", "1/3", 0.264]], "relaxed_in": "r²SCAN", "starting_structure": "a calculated one from the Open Quantum Materials Database"}, "values": {"mean_charges_e": {"Mg": 0.9, "Ti": 1.12, "Ga": -0.96, "C": -2.19}, "charges_of_unlike_sites_e": {"Ti1": 1.52, "Ti2": 0.73}, "mean_basin_volumes_Å3": {"Mg": 12.3, "Ti": 13.3, "Ga": 22.2, "C": 14.0}, "electrons_outside_the_atoms_per_formula_unit": 0.07}, "ground_state": {"method": "r²SCAN", "program": "dft", "energy_above_hull_meV_per_atom": 45, "magnetic_order": "none"}, "notes_on_the_results": {"notes": ["The density has maxima away from the nuclei, whose 0.07 electrons per formula unit belong to no atom.", "The cell's one such maximum is faint: on the way to a nearby nucleus the density falls by only 0.14%. The charges of a formula unit's atoms add up to the electrons outside the atoms, and so depend on it too.", "No other run in this record confirms LAPW's figures."]}, "run_times": {"this_property": ["r²SCAN single point with Bader charges (8 atoms, 1,024 k-points): 46 s on 4 vCPUs (Intel Xeon).", "r²SCAN all-electron LAPW single point with Bader charges (8 atoms, 1,024 k-points): 2.1 min on 4 vCPUs (Intel Xeon).", "Together these used 11 vCPU-minutes."]}}